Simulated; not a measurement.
{"formula": "Na2CeAs2", "space_group": "P-3m1", "property": "band gap", "method": {"name": "HSE06, without phonons or spin–orbit coupling, but for the values that name the coupling", "program": "dft", "known_error": "In our three tests on gaps that end in an empty f level, HSE06 without spin–orbit coupling lay 0 to 1.1 eV above the measured optical gap."}, "notes": ["The remaining notes are on the crystal's structure and ground state.", "r²SCAN leaves the 4f electron of trivalent Ce at the Fermi level, which can make an insulator a metal. A partly filled 4f shell has several states in r²SCAN, and a calculation can end in one that is up to 0.1 eV per atom above the lowest."], "caution": "The crystal's structure or ground state is in some doubt; see the notes after the results.", "structure": {"cell": {"a": 4.459, "c": 7.359}, "sites": [["Na", "2d", "1/3", "2/3", 0.3754], ["Ce", "1a", 0, 0, 0], ["As", "2d", "1/3", "2/3", 0.7998]], "relaxed_in": "r²SCAN+rVV10", "starting_structure": "a calculated one, made by putting other elements into a structure from the Materials Project or the Crystallography Open Database and relaxing it with the learned potential PET-OMat"}, "values": {"band_gap_eV": 1.16, "gap_type": "indirect", "valence_top_at": "Γ", "conduction_bottom_at": "H", "least_direct_gap_eV": 1.58, "least_direct_gap_at": "A", "band_gap_with_spin_orbit_eV": 1.09}, "ground_state": {"method": "r²SCAN+rVV10", "program": "dft", "energy_above_hull_meV_per_atom": 44, "band_gap_eV": 0.78, "magnetic_order": "none"}, "notes_on_the_results": {"notes": ["The gap with spin–orbit coupling is HSE06's, less the 0.07 eV that the coupling takes from the gap in r²SCAN on this structure.", "The remaining notes are on the crystal's structure and ground state.", "Its Ce comes out tetravalent, with no moment, which is doubtful in a compound without N, O, F or Cl: in our tests Ce was trivalent in all 30 such compounds that had a gap and a measured structure, though most of their formulas ask for that. So the real crystal, if it exists, may have moments on Ce, and then a narrower gap or none, whatever the method's usual error."]}, "run_times": {"this_property": ["HSE06 single point with band energies (5 atoms, 144 k-points, bands at 2 k-points): 36 s on 16 vCPUs (Intel Xeon).", "r²SCAN single point, 2 runs (5 atoms): 6 s (75 k-points) and 13 s (375 k-points) on 4 vCPUs (Intel Xeon).", "r²SCAN single point with band energies, 2 runs (5 atoms, 240 k-points): 11 s (bands at 22 k-points) and 22 s (bands at 140 k-points) on 4 vCPUs (Intel Xeon).", "r²SCAN+SOC single point with band energies (5 atoms, 144 k-points, with a search for the band edges over many further k-points): 6 s on 16 vCPUs (Intel Xeon).", "Together these used 15 vCPU-minutes.", "Of these, the runs added for a study of the band edges with spin–orbit coupling (methods run: r²SCAN, r²SCAN+SOC) used 5.1 vCPU-minutes.", "A calculation may also rest on runs that weren't added for it."]}}